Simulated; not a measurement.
{"formula": "Li6TeO6", "space_group": "R-3", "property": "dielectric response", "method": {"name": "r²SCAN perturbation theory, at 0 K", "program": "dft", "known_error": "In our tests against measurements, in r²SCAN, electronic permittivities of main-group and closed-shell compounds were typically 4% too high (65 crystals), and static ones under 20 were 4% off (85, mostly measured at room temperature)."}, "notes": ["The indices and the reflectance, at normal incidence, hold well below the gap and above the vibrations, and the polarisability is by Clausius and Mossotti's relation. A single permittivity is a mean over directions, and the single index and the reflectance follow from the mean electronic permittivity. The principal indices are listed lowest first, and the birefringence is their spread.", "Tensors have x along a and y in the plane of a and b, and a Born tensor is that of the atom at its site's listed position, with a row for each direction of the field.", "The listed frequencies are harmonic, at Γ and transverse, with each degenerate set given once. Stability away from Γ wasn't calculated.", "The values leave out spin–orbit coupling.", "The remaining notes are on the crystal's structure and ground state.", "The gap in r²SCAN is typically 20 to 30% too narrow, by our tests."], "caution": "The crystal's structure or ground state is in some doubt; see the notes after the results.", "values": {"static_permittivity": 10.7, "electronic_permittivity": 2.9, "ionic_permittivity": 7.8, "refractive_index": 1.7, "principal_refractive_indices": [1.702, 1.703, 1.703], "birefringence": 0.001, "reflectance_below_the_gap": 0.068, "electronic_polarisability_Å3_per_formula_unit": 11.6, "static_permittivity_tensor": [[11.2, 0, 0], [0, 11.2, 0], [0, 0, 9.74]], "electronic_permittivity_tensor": [[2.9, 0, 0], [0, 2.9, 0], [0, 0, 2.9]], "born_charges_e": [{"site": "Li", "mean": 1.03, "tensor": [[0.99, 0.07, 0.25], [0.05, 1.09, -0.18], [0.22, -0.18, 1.03]]}, {"site": "Te", "mean": 4.5, "tensor": [[4.61, -0.02, 0], [0.02, 4.61, 0], [0, 0, 4.28]]}, {"site": "O", "mean": -1.78, "tensor": [[-1.63, 0.14, 0.17], [0.15, -1.98, -0.48], [0.12, -0.47, -1.74]]}], "infrared_active_frequencies_cm-1": [200, 257, 309, 348, 361, 363, 478, 479, 513, 557, 619, 633], "permittivity_that_each_adds": [3.26, 1.29, 0.29, 0.52, 0.01, 0.21, 0.39, 1.03, 0.06, 0.2, 0.23, 0.3], "other_optical_frequencies_cm-1": [122, 223, 308, 337, 371, 430, 448, 474, 531, 538, 634, 702], "highest_polar_longitudinal_frequency_cm-1": 768}, "structure": {"cell": {"a": 7.889, "c": 6.96}, "sites": [["Li", "18f", 0.0272, 0.2685, 0.6731], ["Te", "3a", 0, 0, 0], ["O", "18f", 0.0642, 0.225, 0.1592]], "relaxed_in": "r²SCAN", "starting_structure": "a measured one from the Crystallography Open Database"}, "ground_state": {"method": "r²SCAN", "program": "dft", "energy_above_hull_meV_per_atom": 0, "magnetic_order": "none"}, "notes_on_the_results": {"notes": ["Of the 7.80 that the ions add to the mean permittivity, 3.26 comes from the vibration at 200 cm⁻¹ (kinetic energy 86% Li and 10% O), 1.29 from that at 257 cm⁻¹ (50% Li and 44% O) and 1.03 from that at 479 cm⁻¹ (65% Li and 34% O). The polar vibrations' mean frequency, weighted by what each adds and taken over inverse squares, is 256 cm⁻¹.", "The lowest optical vibration's kinetic energy is 53% O and 47% Li, and the highest one's 100% O.", "The structure's symmetry forbids piezoelectricity.", "The remaining notes are on the crystal's structure and ground state.", "Learned potentials relaxed some other structures of this formula and put them higher, and DFT didn't calculate them, so one may still be lower."]}, "run_times": {"this_property": ["r²SCAN DFPT Γ-point phonons, permittivity and Born charges with their ground state (13 atoms, 100 k-points, further k-points of its own for the field's response): 14 s on 16 vCPUs (AMD EPYC)."]}}